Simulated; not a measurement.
{"formula": "CuCo5Te8", "space_group": "F-43m", "property": "magnetic ordering temperature, exchange couplings and magnons", "method": {"name": "r²SCAN linear response, with a classical Monte Carlo", "program": "The DFT code and UppASD 6.0.2"}, "notes": ["The spins are turned slightly, with all the electrons free to relax, and the energy is mapped on E = −Σ J e·e over pairs of unit vectors, so a positive J favours parallel spins.", "The Curie–Weiss temperature is much rougher than an ordering temperature, and can have the wrong sign where couplings compete.", "A coupling's neighbours are the number of such pairs that an atom of its first site has, on average.", "An element's sites are numbered as they come in the structure.", "The values leave out spin–orbit coupling.", "The remaining notes are on the crystal's structure and ground state.", "r²SCAN can give a metal moments that are too large, or that the real one lacks, and can choose the wrong order.", "r²SCAN puts the magnetic metals Cr, Fe and Co too low in energy beside many of their compounds, so this crystal's energy above the hull may be too high."], "caution": "Some of these results are doubtful; see the notes after them.", "structure": {"cell": {"a": 10.702}, "sites": [["Cu", "4a", 0, 0, 0], ["Co", "4c", 0.25, 0.25, 0.25], ["Co", "16e", 0.6255, 0.6255, 0.6255], ["Te", "16e", 0.386, 0.386, 0.386], ["Te", "16e", 0.8625, 0.8625, 0.8625]], "relaxed_in": "r²SCAN", "starting_structure": "a calculated one, made by putting other elements into a structure from the Materials Project or the Crystallography Open Database and relaxing it with the learned potential PET-OMat"}, "values": {"curie_temperature_K": 190, "mean_field_temperature_K": 223, "curie_weiss_temperature_K": 223, "model_keeps_the_order": true, "magnon_bandwidth_meV": 68, "spin_wave_stiffness_meV_Å2": 713, "exchange_stiffness_pJ_per_m": 1.8, "mean_spins_with_what_they_induce_μB": {"Co1": 1.98}, "chief_couplings": [{"pair": "Co1–Co1", "distance_Å": 7.57, "neighbours": 12, "J_meV": 3.7}, {"pair": "Co1–Co1", "distance_Å": 10.7, "neighbours": 6, "J_meV": 1.43}, {"pair": "Co1–Co1", "distance_Å": 13.11, "neighbours": 24, "J_meV": 0.26}]}, "ground_state": {"method": "r²SCAN", "program": "dft", "energy_above_hull_meV_per_atom": 28, "magnetic_order": "ferromagnetic"}, "notes_on_the_results": {"notes": ["In this calculation it is a metal.", "All of one atom's couplings add up to: Co1 +57.7 meV. The model fades them out between 12 and 24 Å, and each sum is of the faded ones, though the chief couplings are given whole.", "In the model this order is stable against every small turn, so no spiral, canting or other order lies lower.", "The magnons are from linear spin-wave theory without anisotropy. The higher magnons would be broadened by the electrons' spin flips.", "The response is on a k-mesh of 343 points, with a smearing of 0.1 eV.", "A metal's distant couplings converge slowly. In our test on 142 metals of up to 16 atoms, by the force theorem, a k-mesh 1.5 times as fine, with the couplings faded out by 36 Å, changed the mean-field temperature by a median 1%. It changed those stiffnesses and magnon speeds that we would give as values by a median 3%, and one in ten by over 14%, and it reversed the order's stability against small turns in 9 of the metals."]}, "run_times": {"this_property": ["r²SCAN single point (14 atoms, 4×4×4 k-mesh, spin-polarised, light settings): 18 s on 4 vCPUs (Intel Xeon).", "r²SCAN single point with exchange couplings (14 atoms, 7×7×7 k-mesh, spin-polarised): 6.1 min on 16 vCPUs (Intel Xeon).", "UppASD, classical Heisenberg Monte Carlo temperature scan with the model's ground state and spin waves (1 spin and 100 couplings per cell, supercells of some thousands of spins): 3.0 min on 2 vCPUs (AMD EPYC).", "Together these used 1.8 vCPU-hours."]}}